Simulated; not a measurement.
{"material": "ErAs on CdZnTe₂(001)", "family": "semiconductors under one contact", "design": {"semiconductor": "CdZnTe2", "face": "(001)", "contact": "ErAs"}, "name": "ErAs on CdZnTe₂(001)", "semiconductor": "CdZnTe2", "semiconductor_face": "(001)", "contact": "ErAs", "contact_structure": "rock salt", "contact_space_group": "Fm-3m", "spin": "none, so any magnetic order is left out", "terminating_element": null, "segregated_element": null, "method": "Periodic cells of alternating semiconductor and contact, each with two interfaces and its own orientation of the contact, which takes the strain. The learned potential PET-MAD chose each cell's endings and arrangement. Our DFT code then relaxed all but the semiconductor's middle in r²SCAN (PAW, 480 eV). A barrier joins r²SCAN's Fermi level to the bulk's HSE06 band edges through the electrostatic potential in that middle, with spin–orbit coupling in the valence edge. It and the interface energy are means of the cell's two interfaces. The interface energy is against the bulk semiconductor and the strained contact, whose strain energy is the learned potential's, at the chemical potentials given, which are in the middle of any range that is left free, and against the pure element for any added atoms. That with no reservoir has each cell at the potentials that favour it least, of those that the two crystals allow with the difference between the two mixed elements held as given. A relaxation has settled once its forces are under 0.12 eV/Å and the next step promises under 0.03 eV, or once they are under 0.35 eV/Å and two steps have gained under 0.03 eV.", "check_against_measurements": {"summary": "The calculated electron barriers were compared with 84 published values, for cleanly laid metals and a few silicides on 16 semiconductors, and their difference between two semiconductors under one contact was 0.42 eV off (root mean square), or 0.38 eV without two partly finished cases. Diamond, SiC, GaN and ZnO were then set aside, as their barriers had been 0.6 to 1.2 eV off in separate checks of changing the contact, and on the other eleven it was 0.30 eV off, against 0.58 eV for predicting none, with barriers that were 0.16 eV too low on average, and nearly 0.4 eV on ZnS, ZnTe and CdTe. The difference between two contacts on one III–V crystal was worse than predicting none, and so was that between two nitrides or other such compounds on Si or Ge. On Ge, counting a later comparison, six of the seven contacts that were calculated under 0.35 eV measure 0.49 to 0.60. The ordered alloys, InAs, GaSb, AlSb, AlP, BP, BAs, BeTe, CdSe, the polar faces of CdS, compound contacts on any of these but Si and Ge, hole barriers, interface energies and the effect of changing the face are unchecked.", "properties": {"electron barrier": {"bar": "missed, with an error in a change of 0.42 eV, against a bar of 0.40 and 1.50 for predicting no change, once two partly finished cases are counted", "least_change_taken_as_resolved": "0.45 eV"}}, "failed": {"a barrier's change between two contacts on one III–V crystal": "an error in a change of 0.22 eV, against a bar of 0.40 and 0.17 for predicting no change", "a barrier's change between two nitrides or other such compounds on Si or Ge": "an error in a change of 0.36 eV, against a bar of 0.40 and 0.26 for predicting no change"}}, "known_limit": "Where our DFT code holds a lanthanide's 4f shell in the core, it uses pslibrary's PAW files with an added f projector. That projector was set by agreement with VASP, so a repeat in VASP isn't wholly independent.", "notes": ["arsenic's chemical potential is against its layers as r²SCAN relaxed them, which lie much further apart than in grey arsenic", "the 4f electrons of Er are held in the core, as for a trivalent atom", "every interface is clean and at 0 K; the search lets the outer 3 to 4 Å of each crystal mix, which for a reactive metal can take up most or all of the contact, as that may be only 11 Å thick", "the search is short and can miss the lowest arrangement, and the barriers have no image lowering or band bending", "the k-mesh is shifted to leave out the zone's centre, so states at a band's very edge aren't sampled; a negative barrier means that the Fermi level lies in the band, and its size is rough", "VASP supplied the band edges' small steps from the k-mesh to the true extrema, and the spin–orbit shift", "the learned potential was given Y in place of Er", "the two mixed elements' chemical potentials differ as the energies of formation of CdTe and ZnTe do, or as nearly as the contact allows", "CdZnTe₂ is an ordered crystal, which stands for the alloy with equal parts", "a parent compound's calculated gap is 0.2 to 0.4 eV too narrow, so this crystal's is probably narrower than the real alloy's"], "caution": "Some of these results are doubtful; see the notes after them.", "electron_barrier_eV": 1.35, "hole_barrier_eV": 0.13, "hse06_band_gap_eV": 1.48, "interface_energy_J_per_m2": 0.34, "interface_energy_with_no_reservoir_J_per_m2": 1.58, "values_are": "means over the cells", "cells_without_a_result": 0, "barrier_standard_error_eV": 0.14, "barrier_standard_error_is": "from the 0.14 eV by which such a contact's cells usually scatter", "chemical_potentials_against_the_elements_eV": {"Cd": -0.56, "Zn": -0.56, "Te": -0.56, "Er": -1.8, "As": -1.8}, "cells": [{"contact_face": "(100)", "contact_strains_percent": [-1.6, -1.6], "area_angstrom2": 79.8, "formula": "As21Cd16Er26Te38Zn16", "electron_barrier_eV": 1.35, "hole_barrier_eV": 0.13, "interface_energy_J_per_m2": 0.34, "rough_electron_barriers_at_the_semiconductors_upper_and_lower_faces_from_the_field_in_its_middle_eV": [1.48, 1.22], "k_mesh": [4, 4, 1], "largest_force_eV_per_angstrom": 0.069, "relaxation_settled": true, "thickest_mixed_layer_angstrom": 2.8, "contact_atoms": 47, "contact_atoms_over_3.6_angstrom_from_the_semiconductors": 32, "structure_from_the_learned_potential": {"lattice_angstrom": [[8.936, 0.0, 0.0], [0.0, 8.936, 0.0], [-0.144, -1.417, 43.214]], "species": ["As", "Er", "Er", "Er", "As", "Er", "As", "As", "Er", "As", "Er", "Er", "As", "As", "Er", "Er", "Er", "As", "Te", "Te", "Te", "Te", "Er", "Cd", "Cd", "Cd", "Cd", "Te", "Te", "Te", "Te", "Zn", "Zn", "Zn", "Zn", "Te", "Te", "Te", "Te", "Cd", "Cd", "Cd", "Cd", "Te", "Te", "Te", "Te", "Zn", "Zn", "Zn", "Zn", "Te", "Te", "Te", "Te", "Cd", "Cd", "Cd", "Cd", "Te", "Te", "Te", "Te", "Zn", "Zn", "Zn", "Zn", "Te", "Te", "Te", "Te", "Cd", "Cd", "Cd", "Cd", "Te", "Te", "Te", "Te", "Zn", "Zn", "Zn", "Zn", "Te", "Te", "Te", "Te", "Er", "Er", "Er", "Er", "Er", "As", "Te", "Te", "As", "As", "Er", "Er", "As", "Er", "As", "As", "Er", "Er", "As", "As", "Er", "Er", "Er", "Er", "Er", "As", "As", "As", "As", "As"], "cartesian_positions_angstrom": [[4.643, 7.6, -18.374], [1.968, 8.494, -18.451], [3.777, 4.908, -18.448], [7.343, 6.701, -18.415], [1.099, 5.802, -18.385], [5.558, 1.364, -18.405], [6.456, 4.028, -18.341], [8.244, 0.447, -18.35], [0.194, 3.105, -18.4], [2.864, 2.232, -18.342], [4.793, 7.714, -15.593], [0.944, 5.74, -15.587], [7.331, 6.69, -15.493], [5.531, 1.41, -15.485], [2.905, 2.214, -15.465], [8.114, 0.427, -15.426], [6.536, 4.008, -15.412], [0.231, 3.057, -15.276], [3.761, 5.0, -15.111], [1.982, 8.423, -14.86], [7.642, 0.122, -12.376], [6.606, 4.301, -12.33], [0.263, 2.726, -12.333], [3.462, 2.803, -12.214], [2.036, 5.36, -11.142], [6.787, 6.703, -10.778], [6.609, 2.025, -10.457], [4.326, 6.665, -9.45], [4.19, 2.192, -9.274], [0.219, 2.32, -9.27], [0.16, 6.72, -9.248], [0.026, 0.023, -7.828], [-0.003, 4.535, -7.79], [4.432, -0.1, -7.869], [4.472, 4.494, -7.881], [6.702, 8.936, -6.376], [6.702, 4.468, -6.376], [2.234, 0.0, -6.376], [2.234, 4.468, -6.376], [6.702, 6.702, -4.653], [6.702, 2.234, -4.653], [2.234, 6.702, -4.653], [2.234, 2.234, -4.653], [8.936, 6.702, -2.929], [0.0, 2.234, -2.929], [4.468, 6.702, -2.929], [4.468, 2.234, -2.929], [0.0, 0.0, -1.464], [0.0, 4.468, -1.464], [4.468, 0.0, -1.464], [4.468, 4.468, -1.464], [6.702, 8.936, 0.0], [6.702, 4.468, 0.0], [2.234, 0.0, 0.0], [2.234, 4.468, 0.0], [6.702, 6.702, 1.724], [6.702, 2.234, 1.724], [2.234, 6.702, 1.724], [2.234, 2.234, 1.724], [8.936, 6.702, 3.447], [0.0, 2.234, 3.447], [4.468, 6.702, 3.447], [4.468, 2.234, 3.447], [0.0, 0.0, 4.912], [0.0, 4.468, 4.912], [4.468, 0.0, 4.912], [4.468, 4.468, 4.912], [6.702, 8.936, 6.376], [6.702, 4.468, 6.376], [2.234, 0.0, 6.376], [2.234, 4.468, 6.376], [6.683, 6.703, 8.122], [6.777, 2.232, 8.136], [2.221, 6.709, 8.12], [2.194, 2.228, 8.113], [4.474, 2.078, 9.749], [4.449, 6.637, 9.817], [8.922, 6.824, 9.827], [0.034, 2.31, 9.904], [4.18, 4.288, 11.162], [8.766, 4.639, 11.32], [4.752, 8.863, 11.37], [0.304, 0.064, 11.431], [6.328, 4.489, 12.621], [2.009, 4.366, 12.794], [7.022, 0.082, 12.861], [2.607, 8.712, 12.863], [4.148, 6.068, 14.51], [6.298, 2.461, 14.964], [2.583, 0.88, 15.78], [8.183, 8.008, 15.783], [1.062, 4.37, 15.844], [3.76, 3.492, 15.888], [7.052, 5.257, 15.965], [5.266, 8.643, 15.987], [8.877, 1.77, 15.976], [1.853, 7.032, 16.038], [3.682, 3.522, 18.81], [0.021, 1.715, 18.867], [8.09, 7.959, 18.888], [1.871, 7.069, 18.876], [0.959, 4.387, 18.888], [2.721, 0.841, 18.901], [7.179, 5.27, 18.995], [5.403, 8.855, 19.004], [6.307, 2.586, 19.017], [4.534, 6.185, 19.064], [8.095, 7.972, 21.834], [4.518, 6.174, 21.881], [0.955, 4.383, 21.805], [6.308, 2.605, 21.88], [2.724, 0.824, 21.816], [3.621, 3.491, 21.899], [0.055, 1.713, 21.91], [5.408, 8.86, 21.932], [1.831, 7.075, 21.908], [7.216, 5.29, 21.925]]}, "structure_relaxed_in_r2scan": {"lattice_angstrom": [[8.936, 0.0, 0.0], [0.0, 8.936, 0.0], [-0.145, -1.412, 43.063]], "species": ["As", "Er", "Er", "Er", "As", "Er", "As", "As", "Er", "As", "Er", "Er", "As", "As", "Er", "Er", "Er", "As", "Te", "Te", "Te", "Te", "Er", "Cd", "Cd", "Cd", "Cd", "Te", "Te", "Te", "Te", "Zn", "Zn", "Zn", "Zn", "Te", "Te", "Te", "Te", "Cd", "Cd", "Cd", "Cd", "Te", "Te", "Te", "Te", "Zn", "Zn", "Zn", "Zn", "Te", "Te", "Te", "Te", "Cd", "Cd", "Cd", "Cd", "Te", "Te", "Te", "Te", "Zn", "Zn", "Zn", "Zn", "Te", "Te", "Te", "Te", "Cd", "Cd", "Cd", "Cd", "Te", "Te", "Te", "Te", "Zn", "Zn", "Zn", "Zn", "Te", "Te", "Te", "Te", "Er", "Er", "Er", "Er", "Er", "As", "Te", "Te", "As", "As", "Er", "Er", "As", "Er", "As", "As", "Er", "Er", "As", "As", "Er", "Er", "Er", "Er", "Er", "As", "As", "As", "As", "As"], "cartesian_positions_angstrom": [[4.641, 7.587, -18.337], [1.964, 8.489, -18.437], [3.776, 4.897, -18.431], [7.346, 6.694, -18.379], [1.1, 5.796, -18.32], [5.557, 1.359, -18.361], [6.451, 4.019, -18.309], [8.245, 0.444, -18.31], [0.188, 3.095, -18.381], [2.859, 2.224, -18.288], [4.805, 7.696, -15.607], [0.938, 5.723, -15.573], [7.335, 6.677, -15.476], [5.52, 1.386, -15.44], [2.906, 2.2, -15.452], [8.1, 0.415, -15.421], [6.541, 3.993, -15.421], [0.234, 3.053, -15.28], [3.762, 4.98, -15.156], [1.985, 8.408, -14.96], [7.717, 0.142, -12.388], [6.608, 4.324, -12.363], [0.237, 2.761, -12.352], [3.392, 2.729, -12.221], [2.025, 5.32, -11.186], [6.796, 6.71, -10.758], [6.619, 2.057, -10.474], [4.31, 6.684, -9.481], [4.186, 2.195, -9.307], [0.229, 2.328, -9.299], [0.188, 6.728, -9.27], [0.02, 0.024, -7.835], [-0.004, 4.546, -7.798], [4.435, -0.098, -7.875], [4.478, 4.506, -7.894], [6.702, 8.936, -6.376], [6.702, 4.468, -6.376], [2.234, 0.0, -6.376], [2.234, 4.468, -6.376], [6.702, 6.702, -4.653], [6.702, 2.234, -4.653], [2.234, 6.702, -4.653], [2.234, 2.234, -4.653], [8.936, 6.702, -2.929], [0.0, 2.234, -2.929], [4.468, 6.702, -2.929], [4.468, 2.234, -2.929], [0.0, 0.0, -1.464], [0.0, 4.468, -1.464], [4.468, 0.0, -1.464], [4.468, 4.468, -1.464], [6.702, 8.936, 0.0], [6.702, 4.468, 0.0], [2.234, 0.0, 0.0], [2.234, 4.468, 0.0], [6.702, 6.702, 1.724], [6.702, 2.234, 1.724], [2.234, 6.702, 1.724], [2.234, 2.234, 1.724], [8.936, 6.702, 3.447], [0.0, 2.234, 3.447], [4.468, 6.702, 3.447], [4.468, 2.234, 3.447], [0.0, 0.0, 4.912], [0.0, 4.468, 4.912], [4.468, 0.0, 4.912], [4.468, 4.468, 4.912], [6.702, 8.936, 6.376], [6.702, 4.468, 6.376], [2.234, 0.0, 6.376], [2.234, 4.468, 6.376], [6.686, 6.701, 8.119], [6.758, 2.232, 8.138], [2.22, 6.71, 8.119], [2.19, 2.229, 8.107], [4.461, 2.068, 9.783], [4.453, 6.648, 9.839], [8.927, 6.825, 9.856], [0.032, 2.309, 9.916], [4.192, 4.3, 11.165], [8.764, 4.627, 11.33], [4.753, 8.859, 11.42], [0.301, 0.074, 11.451], [6.324, 4.455, 12.66], [2.029, 4.457, 12.84], [7.044, 0.089, 12.922], [2.602, 8.76, 12.925], [4.127, 6.046, 14.581], [6.312, 2.465, 14.998], [2.572, 0.86, 15.842], [8.172, 8.026, 15.819], [1.073, 4.362, 15.893], [3.75, 3.468, 15.897], [7.097, 5.259, 15.96], [5.259, 8.657, 15.979], [8.896, 1.769, 15.951], [1.822, 7.032, 16.029], [3.673, 3.515, 18.809], [0.014, 1.719, 18.83], [8.086, 7.962, 18.87], [1.866, 7.071, 18.845], [0.954, 4.389, 18.874], [2.717, 0.837, 18.889], [7.175, 5.27, 18.976], [5.399, 8.854, 18.978], [6.298, 2.59, 18.96], [4.532, 6.177, 18.993], [8.091, 7.974, 21.762], [4.514, 6.178, 21.784], [0.952, 4.383, 21.736], [6.309, 2.6, 21.792], [2.721, 0.823, 21.748], [3.618, 3.489, 21.836], [0.054, 1.714, 21.842], [5.403, 8.857, 21.878], [1.828, 7.072, 21.839], [7.214, 5.289, 21.866]]}}], "notes_on_the_results": {"notes": ["in cell 1 the two interfaces together are rich in the semiconductor's anions, as the search could choose among a face's endings and add atoms; a real contact with fewer to draw on could have another barrier", "in its cell the two crystals have mixed, so the interface isn't abrupt: the barrier there is that of the mixed layer found, and not of the contact's own crystal and face, and the interface energy includes the heat of that reaction, as far as this thin cell and short search let it go", "the search could add or remove atoms at the chemical potentials given, as if from a reservoir, and the interface energy includes what that gained; had the two crystals been their only source, with pure elements left over or the alloy's proportions shifted, the same cells would give 1.58 J/m², or less if those elements reacted in turn", "along (001) this ordered alloy is a stack of pure planes, and the search tried only three of each face's four endings, so which parent compound's layer meets the contact, and a surplus of up to a plane, may come from that limit or from only a slight preference"]}, "run_times": ["structure search with the learned potential PET-MAD (117 atoms): 435 s on 16 vCPUs (Intel Xeon).", "r²SCAN relaxation in our DFT code (117 atoms): 233 s on 16 vCPUs (AMD EPYC).", "r²SCAN single point in our DFT code (117 atoms): 1,010 s on 60 vCPUs (AMD EPYC)."]}